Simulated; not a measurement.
{"formula": "CsKTl2Te2", "space_group": "P-3m1", "property": "refractive index and optical absorption", "method": {"name": "r²SCAN with spin–orbit coupling, by independent particles, with the shift that would give HSE06's gap without the coupling, and without excitons, local fields or phonons", "program": "dft", "known_error": "In our tests it missed 15 measured gaps of compounds of Tl, Pb or Bi by 0.4 eV on average, mostly too low, and eight refractive indices were 4% too high."}, "notes": ["Each transition is smeared by 0.1 eV, which limits how well an onset is placed.", "The remaining notes are on the crystal's structure and ground state.", "The gap in r²SCAN+rVV10 is typically 20 to 30% too narrow, by our tests.", "With spin–orbit coupling a gap in r²SCAN+rVV10 is usually too narrow, so it needn't be nearer the real one than the gap without."], "values": {"refractive_index_at_long_wavelengths": 2.88, "electronic_permittivity": 8.3, "refractive_index_at_589_nm": 3.91, "refractive_index_at_589_nm_by_polarisation": {"across c": 4.0, "along c": 3.75}, "birefringence_at_long_wavelengths": 0.219, "birefringence_at_589_nm": 0.246, "abbe_number": null, "onset_of_direct_absorption_at_1_per_μm_eV": 1.72, "onset_above_band_gap_eV": 0.44, "onset_of_direct_absorption_at_10_per_μm_eV": 2.01, "direct_absorption_at_589_nm_per_μm": 16, "efficiency_of_an_ideal_solar_cell_0.5_μm_thick_by_direct_absorption_percent": 19.1}, "structure": {"cell": {"a": 5.785, "c": 7.894}, "sites": [["Cs", "1a", 0, 0, 0], ["K", "1b", 0, 0, 0.5], ["Tl", "2d", "1/3", "2/3", 0.2972], ["Te", "2d", "1/3", "2/3", 0.7129]], "relaxed_in": "r²SCAN+rVV10", "starting_structure": "a calculated one from the Alexandria database"}, "ground_state": {"method": "r²SCAN+rVV10", "program": "dft", "energy_above_hull_meV_per_atom": 22, "magnetic_order": "none"}, "notes_on_the_results": {"notes": ["Every transition is moved up by 0.23 eV, which without the coupling would make the least direct gap 2.28 eV, as in HSE06. The coupling narrows r²SCAN's least direct gap by 0.57 eV, to 1.48 eV, which the shift makes 1.72 eV. It narrows r²SCAN's band gap by 0.47 eV, and the same change turns the 1.75 eV in HSE06 into 1.27 eV.", "Some polarisation reaches 1 per μm at 1.72 eV, and at 1.88 eV all of them do, a spread of 0.16 eV. By axis, it is first reached at 1.72 eV across c and 1.88 eV along c.", "Up to 9 eV, the mean ε₂, smoothed by 0.1 eV, has peaks of 15 at 3.5 eV and 3.9 at 6.3 eV.", "Light of 589 nm lies above the direct gap, so the index there is the real part of a complex one, which we haven't tested and which can change fast with the wavelength. The mean index doesn't rise from 656 nm to 486, where it is 3.71 and 3.49, so it has no Abbe number.", "Sunlight (AM1.5G) offers 36.6 mA/cm² above the band gap of 1.27 eV, of which a film 500 nm thick on a mirror, with no reflection at its front, absorbs 21.6 by direct transitions. With only the radiative loss of a perfect absorber with that gap, a film's efficiency would be 19.1%. With so indirect a gap a real film also absorbs with a phonon's help, as silicon does, and could be far more efficient.", "Without the coupling, by the same functional and shift, absorption would reach 1 per μm at 2.28 eV, which is 0.53 eV above its band gap of 1.75 eV; the index at 589 nm would be 3.39; a film's efficiency would be 11.8%."]}, "run_times": {"this_property": ["r²SCAN single point, 2 runs (6 atoms): 4 s (48 k-points) and 7 s (240 k-points) on 4 vCPUs (Intel Xeon).", "r²SCAN single point with band energies, 4 runs (6 atoms, 48 k-points): from 7 s (bands at 40 k-points) to 7 s (bands at 30 k-points) on 4 vCPUs (Intel Xeon), summing to 28 s.", "HSE06 single point with band energies (6 atoms, 48 k-points, bands at 9 k-points): 19 s on 16 vCPUs (Intel Xeon).", "r²SCAN+SOC single point with band energies (6 atoms, 48 k-points, with a search for the band edges over many further k-points): 11 s on 16 vCPUs (Intel Xeon).", "r²SCAN+SOC single point with independent-particle optics (6 atoms, 100 k-points, 6,400-point k-mesh for the optics, 154 bands): 10 min on 16 vCPUs (Intel Xeon).", "r²SCAN single point with independent-particle optics (6 atoms, 100 k-points, 6,400-point k-mesh for the optics, 77 bands): 51 s on 16 vCPUs (Intel Xeon).", "r²SCAN single point with independent-particle optics (6 atoms, 100 k-points, 77 bands, k·p interpolation between the k-points): 29 s on 4 vCPUs (Intel Xeon).", "Together these used 3.1 vCPU-hours."]}}